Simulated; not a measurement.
{"formula": "Tl3ScSb2S6", "space_group": "C2/m", "property": "band gap", "method": {"name": "HSE06, without phonons or spin–orbit coupling, but for the values that name the coupling", "program": "dft", "known_error": "In our tests on 150 semiconductors to which it gave 1 to 4 eV, HSE06 missed the measured gap by 0.3 eV on average, and was up to about 1 eV too narrow in ionic ones."}, "notes": ["The change that spin–orbit coupling makes to the gap is from HSE06 made self-consistent with it.", "In our tests on 16 gaps under 4 eV, HSE06 with the coupling was 0.2 eV narrower than measured on average, and it can be 1 eV narrower in an ionic crystal.", "Coordinates of k are in the reciprocal axes of the conventional cell."], "values": {"band_gap_eV": 1.21, "gap_type": "indirect, but nearly direct", "valence_top_at": "zone-boundary point k = (0, 1, 0)", "conduction_bottom_at": "zone-boundary point k = (0.5, 0.5, −0.5)", "least_direct_gap_eV": 1.24, "least_direct_gap_at": "zone-boundary point k = (0, 1, 0)", "band_gap_with_spin_orbit_eV": 1.06, "least_direct_gap_with_spin_orbit_eV": 1.09}, "structure": {"cell": {"a": 6.817, "b": 11.788, "c": 7.696, "beta": 107.11}, "sites": [["Tl", "2a", 0, 0, 0], ["Tl", "4g", 0, 0.3313, 0], ["Sc", "2d", 0, 0.5, 0.5], ["Sb", "4h", 0, 0.1668, 0.5], ["S", "4i", 0.2481, 0, 0.7005], ["S", "8j", 0.225, 0.3404, 0.6974]], "relaxed_in": "r²SCAN+rVV10", "starting_structure": "a calculated one from the Alexandria database"}, "ground_state": {"method": "r²SCAN+rVV10", "program": "dft", "energy_above_hull_meV_per_atom": 25, "band_gap_eV": 0.91, "band_gap_with_spin_orbit_eV": 0.77, "magnetic_order": "none"}, "run_times": {"this_property": ["HSE06 single point with band energies, 2 runs (12 atoms): 11 s (18 k-points, bands at 2 k-points) and 18 s (63 k-points, bands at 7 k-points) on 16 vCPUs.", "HSE06+SOC single point with band energies (12 atoms, 18 k-points, bands at 2 k-points): 89 s on 16 vCPUs (Intel Xeon).", "Together these used 31 vCPU-minutes."]}}